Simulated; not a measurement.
{"material": "amorphous HfTiO₄ on InAs", "family": "amorphous insulators on silicon, germanium and other cubic channels", "design": {"channel": "InAs", "host": "Ti", "guest": "Hf", "share": 0.5, "nitrogen": 0}, "what": "one periodic stack of amorphous HfTiO₄ and InAs(001), with two interfaces", "formula": "Hf25In48Ti25As40O112", "method": "A stack is periodic, with two abrupt interfaces on InAs(001), and has no native oxide, interlayer, hydrogen or fixed charge. Both of the channel's faces end in In. The insulator has just enough extra anions to take the electrons of the faces' cut bonds. The insulator was melted and quenched between the faces by the learned potential PET-MAD, with every mass set to 25 u, under restraints that keep the channel whole, its back bonds free of anions, the anions apart and the film unpolarised. Then r²SCAN relaxed it for up to about eight steps at one k-point, with the channel's inner planes held, and lined up the two sides by the potentials at their atoms. The insulator's edges are medians over 6 cells of the glass alone, which PET-MAD quenched and r²SCAN relaxed. They are from PBE0 with 1/ε∞ of exact exchange, in one snapshot of PET-MAD's zero-point and 300 K vibrations. The channel's edges are HSE06's at r²SCAN's lattice, with the valence edge raised as spin–orbit coupling raises r²SCAN's. The code is our DFT code, but for the channel's lattice and spin–orbit shift and the glass's ε∞, which are VASP's.", "check_against_measurements": {"summary": "This method failed its check, against internal photoemission from one group on 12 channels and photoemission from seven groups on silicon. Between channels, a change in the insulator's conduction edge over the channel's valence edge was 0.68 eV off (root mean square), where 0.5 was allowed and predicting no change gives 0.70. A change of insulator was 0.69 eV off for electrons, against 0.64, and 0.87 for holes, against 0.92. Without silica, both were about twice as far off as predicting no change. Against internal photoemission, the conduction edges of insulators other than silica lay 0.5 eV too low on silicon, on average, and 0.5 eV too high on germanium. Barriers for holes were 0.7 eV too high on average, and Al₂O₃'s and HfO₂'s on silicon 0.9 to 2.3 eV too high. Nine of the alloy channels weren't compared, SiGe among them. The channel's gap, which the barrier for electrons subtracts, is unchecked, as are the density, the permittivity and the bonds.", "properties": {}}, "caveats": ["The potential feels no long-range field, and it sets where the ions near the interface end up, and so the interface's dipole. Melting eight pairs again in r²SCAN moved their mean barriers by up to 0.7 eV, and the standard errors leave that out.", "A stack has a gap if r²SCAN gives it over 0.3 eV at its one k-point. The others are averaged in, and the mean is unsound if they are the majority.", "By our own rule, a cell is partly crystallised if its cations' strongest Bragg peak is over half a perfect crystal's. Glassy ones have 0.15 to 0.4 of it, and some lie between.", "The hybrid's gaps of these glasses can miss those of real films by about 2 eV either way. Silica's is 9.9 eV against a measured 8.9 (Afanas'ev and Stesmans, 2000)."], "this_stack": {"electron_barrier_ev": 2.237, "hole_barrier_ev": 2.658, "r2scan_gap_at_one_k_point_ev": 1.06}, "mean_of_all_stacks": {"electron_barrier_ev": 2.378, "hole_barrier_ev": 2.516, "percent_with_a_gap": 100.0}, "partly_crystallised": false, "strongest_bragg_peak_of_the_cations": 0.204, "mean_atom_of_the_channel_faces": {"bonds_to_insulator_anions": 2.312, "bonds_to_insulator_cations": 0.188, "bonds_along_the_face": 0.0, "share_with_under_four_bonds": 0.0}, "largest_force_left_ev_angstrom": 0.033, "quench_ps": 13.8, "structure_from_learned_potential": {"lattice_angstrom": [[12.219, 0.0, 0.0], [0.0, 12.219, 0.0], [0.0, 0.0, 31.943]], "sites_fractional": [["In", 0.0119, 0.0358, 0.4784], ["In", 0.2416, 0.2703, 0.4725], ["In", 0.0257, 0.5483, 0.4843], ["In", 0.2556, 0.7618, 0.4711], ["In", 0.4813, 0.9904, 0.4668], ["In", 0.7814, 0.3014, 0.4925], ["In", 0.4634, 0.4875, 0.4742], ["In", 0.7817, 0.7307, 0.4863], ["As", 0.1133, 0.3938, 0.4284], ["As", 0.3667, 0.1368, 0.4268], ["As", 0.1162, 0.887, 0.4311], ["As", 0.3796, 0.6354, 0.424], ["As", 0.6265, 0.3788, 0.4385], ["As", 0.8653, 0.1448, 0.4357], ["As", 0.6349, 0.8665, 0.4358], ["As", 0.8829, 0.6262, 0.427], ["In", 0.9998, 0.2537, 0.3835], ["In", 0.2479, 0.0014, 0.3815], ["In", 0.0014, 0.7558, 0.3812], ["In", 0.25, 0.5014, 0.3816], ["In", 0.5059, 0.2541, 0.383], ["In", 0.7512, 0.0024, 0.3862], ["In", 0.5123, 0.7592, 0.3813], ["In", 0.7496, 0.5001, 0.3838], ["As", 0.125, 0.125, 0.3347], ["As", 0.375, 0.375, 0.3347], ["As", 0.125, 0.625, 0.3347], ["As", 0.375, 0.875, 0.3347], ["As", 0.625, 0.125, 0.3347], ["As", 0.875, 0.375, 0.3347], ["As", 0.625, 0.625, 0.3347], ["As", 0.875, 0.875, 0.3347], ["In", 0.0, 0.0, 0.2869], ["In", 0.25, 0.25, 0.2869], ["In", 0.0, 0.5, 0.2869], ["In", 0.25, 0.75, 0.2869], ["In", 0.5, 0.0, 0.2869], ["In", 0.75, 0.25, 0.2869], ["In", 0.5, 0.5, 0.2869], ["In", 0.75, 0.75, 0.2869], ["As", 0.125, 0.375, 0.2391], ["As", 0.375, 0.125, 0.2391], ["As", 0.125, 0.875, 0.2391], ["As", 0.375, 0.625, 0.2391], ["As", 0.625, 0.375, 0.2391], ["As", 0.875, 0.125, 0.2391], ["As", 0.625, 0.875, 0.2391], ["As", 0.875, 0.625, 0.2391], ["In", 0.0, 0.25, 0.1913], ["In", 0.25, 0.0, 0.1913], ["In", 0.0, 0.75, 0.1913], ["In", 0.25, 0.5, 0.1913], ["In", 0.5, 0.25, 0.1913], ["In", 0.75, 0.0, 0.1913], ["In", 0.5, 0.75, 0.1913], ["In", 0.75, 0.5, 0.1913], ["As", 0.125, 0.125, 0.1434], ["As", 0.375, 0.375, 0.1434], ["As", 0.125, 0.625, 0.1434], ["As", 0.375, 0.875, 0.1434], ["As", 0.625, 0.125, 0.1434], ["As", 0.875, 0.375, 0.1434], ["As", 0.625, 0.625, 0.1434], ["As", 0.875, 0.875, 0.1434], ["In", 0.0008, 0.0001, 0.0972], ["In", 0.2518, 0.2488, 0.097], ["In", 0.0021, 0.4983, 0.0951], ["In", 0.2455, 0.7463, 0.0934], ["In", 0.5035, 0.9976, 0.1002], ["In", 0.7534, 0.2524, 0.0938], ["In", 0.4933, 0.5054, 0.0949], ["In", 0.7489, 0.7497, 0.0956], ["As", 0.133, 0.3708, 0.045], ["As", 0.3829, 0.1212, 0.0551], ["As", 0.1234, 0.8803, 0.0469], ["As", 0.3571, 0.6086, 0.0416], ["As", 0.6261, 0.3862, 0.0487], ["As", 0.8907, 0.1282, 0.0467], ["As", 0.6246, 0.8825, 0.0521], ["As", 0.8773, 0.624, 0.0481], ["In", 0.0564, 0.2127, 0.9985], ["In", 0.2696, 0.9975, 0.0046], ["In", 0.9712, 0.7768, 0.0026], ["In", 0.2857, 0.4266, 0.9899], ["In", 0.5183, 0.2348, 0.009], ["In", 0.7535, 0.008, 0.0039], ["In", 0.4736, 0.7688, 0.0112], ["In", 0.7466, 0.5111, 0.9983], ["Ti", 0.8719, 0.9326, 0.5578], ["O", 0.0991, 0.5231, 0.6435], ["O", 0.0563, 0.9496, 0.6891], ["O", 0.4968, 0.8763, 0.5555], ["O", 0.9059, 0.4713, 0.8916], ["O", 0.02, 0.8236, 0.8674], ["Hf", 0.1728, 0.3543, 0.6406], ["O", 0.6001, 0.9002, 0.9235], ["Hf", 0.3076, 0.0843, 0.6349], ["O", 0.8217, 0.7821, 0.5853], ["O", 0.1879, 0.6206, 0.4966], ["Ti", 0.9939, 0.0374, 0.6452], ["Ti", 0.2424, 0.4337, 0.8799], ["O", 0.7044, 0.3022, 0.5589], ["O", 0.317, 0.5512, 0.8926], ["O", 0.7672, 0.0464, 0.7736], ["O", 0.3416, 0.7803, 0.7394], ["Ti", 0.3019, 0.8676, 0.6951], ["O", 0.3959, 0.3062, 0.9725], ["Ti", 0.516, 0.3273, 0.7241], ["Ti", 0.6282, 0.6829, 0.7958], ["Hf", 0.107, 0.0963, 0.8334], ["Hf", 0.8509, 0.3319, 0.9149], ["Hf", 0.9152, 0.7783, 0.8256], ["Ti", 0.3824, 0.9698, 0.5469], ["Hf", 0.6513, 0.3715, 0.6158], ["O", 0.8641, 0.6304, 0.6396], ["Ti", 0.2531, 0.2702, 0.7861], ["O", 0.8302, 0.1884, 0.8852], ["O", 0.0041, 0.012, 0.5445], ["O", 0.0078, 0.3485, 0.6597], ["O", 0.2363, 0.6513, 0.5794], ["Ti", 0.3464, 0.0021, 0.8209], ["O", 0.3957, 0.3013, 0.7601], ["O", 0.595, 0.6902, 0.9794], ["Hf", 0.762, 0.5685, 0.8842], ["O", 0.9685, 0.2231, 0.9429], ["O", 0.6974, 0.5171, 0.592], ["O", 0.6837, 0.5543, 0.8193], ["O", 0.9227, 0.4755, 0.5908], ["O", 0.0026, 0.1435, 0.6907], ["O", 0.3946, 0.5886, 0.668], ["O", 0.4074, 0.9684, 0.771], ["Ti", 0.9963, 0.843, 0.7207], ["O", 0.3301, 0.4, 0.5008], ["Hf", 0.1562, 0.6716, 0.6295], ["O", 0.2111, 0.9607, 0.8301], ["Hf", 0.8743, 0.2499, 0.6726], ["O", 0.2728, 0.1027, 0.5698], ["Hf", 0.8253, 0.6123, 0.5738], ["O", 0.6217, 0.9501, 0.6293], ["O", 0.2118, 0.3654, 0.9315], ["O", 0.1135, 0.0432, 0.6148], ["O", 0.4679, 0.4832, 0.7459], ["O", 0.7979, 0.9055, 0.8341], ["O", 0.9493, 0.1579, 0.8046], ["O", 0.5519, 0.7251, 0.8434], ["O", 0.967, 0.5309, 0.7098], ["O", 0.0571, 0.4556, 0.7821], ["O", 0.8545, 0.8746, 0.5078], ["O", 0.5399, 0.692, 0.606], ["O", 0.5101, 0.4527, 0.597], ["Hf", 0.7614, 0.8904, 0.7557], ["Ti", 0.0869, 0.869, 0.9158], ["Ti", 0.4472, 0.6255, 0.8758], ["O", 0.7898, 0.0403, 0.94], ["O", 0.6141, 0.1082, 0.9834], ["O", 0.4202, 0.0829, 0.9256], ["Hf", 0.7209, 0.1914, 0.7485], ["O", 0.1054, 0.2656, 0.5847], ["Hf", 0.3775, 0.6157, 0.7283], ["O", 0.252, 0.7701, 0.6609], ["O", 0.063, 0.7588, 0.9496], ["O", 0.4442, 0.9399, 0.8609], ["Ti", 0.1401, 0.1145, 0.7151], ["O", 0.1223, 0.2617, 0.8193], ["O", 0.8632, 0.2811, 0.7364], ["O", 0.1314, 0.158, 0.5046], ["O", 0.6582, 0.0446, 0.8642], ["O", 0.383, 0.3271, 0.8877], ["Hf", 0.8177, 0.0844, 0.8354], ["O", 0.4626, 0.0725, 0.5234], ["O", 0.857, 0.8283, 0.6974], ["Ti", 0.9411, 0.4942, 0.6569], ["O", 0.1152, 0.4497, 0.5345], ["Hf", 0.2649, 0.5215, 0.5417], ["O", 0.5696, 0.1817, 0.7201], ["O", 0.6853, 0.6472, 0.5333], ["O", 0.028, 0.767, 0.6246], ["O", 0.7255, 0.7479, 0.8856], ["O", 0.8922, 0.2262, 0.5424], ["O", 0.4429, 0.573, 0.5323], ["O", 0.5842, 0.2467, 0.9129], ["Ti", 0.0768, 0.5847, 0.7485], ["O", 0.6762, 0.1999, 0.6251], ["O", 0.8825, 0.3987, 0.8136], ["O", 0.2867, 0.397, 0.819], ["O", 0.2106, 0.2026, 0.6595], ["O", 0.3307, 0.8994, 0.4992], ["O", 0.7298, 0.2225, 0.8117], ["O", 0.4211, 0.5736, 0.8192], ["O", 0.6377, 0.9379, 0.7161], ["Ti", 0.3847, 0.8915, 0.9164], ["Ti", 0.4261, 0.4355, 0.7996], ["Ti", 0.7847, 0.1732, 0.5788], ["O", 0.0188, 0.9819, 0.9451], ["O", 0.9178, 0.6394, 0.5246], ["Ti", 0.9873, 0.5154, 0.8336], ["O", 0.9099, 0.4114, 0.5014], ["O", 0.9379, 0.8748, 0.772], ["O", 0.7692, 0.6111, 0.9444], ["Hf", 0.6339, 0.8785, 0.8586], ["O", 0.5308, 0.3723, 0.6687], ["O", 0.5348, 0.696, 0.7494], ["Ti", 0.1269, 0.1262, 0.5622], ["O", 0.8974, 0.1568, 0.6201], ["O", 0.2057, 0.142, 0.9757], ["Ti", 0.5271, 0.3656, 0.8891], ["O", 0.0745, 0.7221, 0.7172], ["O", 0.2263, 0.5715, 0.7415], ["O", 0.2394, 0.8991, 0.9152], ["O", 0.3899, 0.8926, 0.977], ["O", 0.6463, 0.3535, 0.7539], ["Hf", 0.7126, 0.3854, 0.8141], ["O", 0.541, 0.5248, 0.8986], ["O", 0.7662, 0.0395, 0.5574], ["O", 0.7134, 0.4014, 0.8789], ["O", 0.8972, 0.9405, 0.622], ["O", 0.1487, 0.2616, 0.7405], ["O", 0.2591, 0.0159, 0.6923], ["O", 0.3554, 0.9361, 0.6085], ["O", 0.3052, 0.3887, 0.6762], ["O", 0.4579, 0.1213, 0.6482], ["Ti", 0.8876, 0.7855, 0.6378], ["O", 0.7647, 0.1281, 0.6921], ["Hf", 0.7025, 0.771, 0.9481], ["O", 0.7685, 0.7335, 0.7819], ["Hf", 0.612, 0.0809, 0.6646], ["Hf", 0.5025, 0.8515, 0.6155], ["O", 0.8822, 0.63, 0.8495], ["O", 0.2838, 0.4335, 0.5999], ["O", 0.5401, 0.3706, 0.8299], ["Hf", 0.2971, 0.2026, 0.9258], ["O", 0.6159, 0.8642, 0.7917], ["O", 0.305, 0.1486, 0.8108], ["Ti", 0.4006, 0.4554, 0.6421], ["Ti", 0.9236, 0.0842, 0.9219], ["Hf", 0.5891, 0.0829, 0.9218], ["O", 0.0211, 0.6517, 0.7969], ["O", 0.7904, 0.371, 0.9676], ["O", 0.4162, 0.7481, 0.9077], ["Hf", 0.5047, 0.8645, 0.743], ["O", 0.4476, 0.875, 0.6809], ["O", 0.8175, 0.8406, 0.9837], ["O", 0.7947, 0.3886, 0.6536], ["O", 0.1923, 0.1447, 0.8853], ["O", 0.9705, 0.0414, 0.8675], ["Ti", 0.5658, 0.5903, 0.5682], ["Hf", 0.9941, 0.2988, 0.7775], ["O", 0.1234, 0.063, 0.7651], ["O", 0.1084, 0.4889, 0.8632], ["Hf", 0.9861, 0.3647, 0.5541]]}, "structure_after_r2scan": {"lattice_angstrom": [[12.219, 0.0, 0.0], [0.0, 12.219, 0.0], [0.0, 0.0, 31.943]], "sites_fractional": [["In", 0.0092, 0.0306, 0.4782], ["In", 0.2424, 0.2643, 0.4734], ["In", 0.0266, 0.5383, 0.483], ["In", 0.254, 0.7556, 0.4713], ["In", 0.4813, 0.9841, 0.4669], ["In", 0.7812, 0.2935, 0.4922], ["In", 0.4636, 0.4829, 0.4741], ["In", 0.7844, 0.719, 0.4865], ["As", 0.1157, 0.3876, 0.4283], ["As", 0.3682, 0.1322, 0.4277], ["As", 0.1157, 0.8832, 0.4315], ["As", 0.3798, 0.6318, 0.4243], ["As", 0.6267, 0.3754, 0.4384], ["As", 0.8636, 0.1403, 0.4353], ["As", 0.6363, 0.8619, 0.4368], ["As", 0.8839, 0.62, 0.4258], ["In", 0.9977, 0.251, 0.3838], ["In", 0.2468, 0.9995, 0.3821], ["In", 0.0, 0.7543, 0.3815], ["In", 0.2493, 0.5001, 0.3817], ["In", 0.5046, 0.2527, 0.3835], ["In", 0.7484, 0.9988, 0.3863], ["In", 0.5115, 0.7583, 0.382], ["In", 0.7469, 0.4974, 0.3836], ["As", 0.125, 0.125, 0.3347], ["As", 0.375, 0.375, 0.3347], ["As", 0.125, 0.625, 0.3347], ["As", 0.375, 0.875, 0.3347], ["As", 0.625, 0.125, 0.3347], ["As", 0.875, 0.375, 0.3347], ["As", 0.625, 0.625, 0.3347], ["As", 0.875, 0.875, 0.3347], ["In", 0.0, 0.0, 0.2869], ["In", 0.25, 0.25, 0.2869], ["In", 0.0, 0.5, 0.2869], ["In", 0.25, 0.75, 0.2869], ["In", 0.5, 0.0, 0.2869], ["In", 0.75, 0.25, 0.2869], ["In", 0.5, 0.5, 0.2869], ["In", 0.75, 0.75, 0.2869], ["As", 0.125, 0.375, 0.2391], ["As", 0.375, 0.125, 0.2391], ["As", 0.125, 0.875, 0.2391], ["As", 0.375, 0.625, 0.2391], ["As", 0.625, 0.375, 0.2391], ["As", 0.875, 0.125, 0.2391], ["As", 0.625, 0.875, 0.2391], ["As", 0.875, 0.625, 0.2391], ["In", 0.0, 0.25, 0.1913], ["In", 0.25, 0.0, 0.1913], ["In", 0.0, 0.75, 0.1913], ["In", 0.25, 0.5, 0.1913], ["In", 0.5, 0.25, 0.1913], ["In", 0.75, 0.0, 0.1913], ["In", 0.5, 0.75, 0.1913], ["In", 0.75, 0.5, 0.1913], ["As", 0.125, 0.125, 0.1434], ["As", 0.375, 0.375, 0.1434], ["As", 0.125, 0.625, 0.1434], ["As", 0.375, 0.875, 0.1434], ["As", 0.625, 0.125, 0.1434], ["As", 0.875, 0.375, 0.1434], ["As", 0.625, 0.625, 0.1434], ["As", 0.875, 0.875, 0.1434], ["In", 0.0032, 0.9978, 0.0963], ["In", 0.2524, 0.2475, 0.0962], ["In", 0.0024, 0.4973, 0.0942], ["In", 0.2478, 0.7442, 0.093], ["In", 0.5063, 0.9944, 0.0994], ["In", 0.7559, 0.2498, 0.0934], ["In", 0.4952, 0.5024, 0.0942], ["In", 0.7529, 0.7455, 0.0954], ["As", 0.1325, 0.3662, 0.0432], ["As", 0.3807, 0.1144, 0.0545], ["As", 0.1252, 0.8757, 0.0453], ["As", 0.3561, 0.6021, 0.0406], ["As", 0.6261, 0.3801, 0.0476], ["As", 0.8911, 0.1237, 0.0452], ["As", 0.6263, 0.8757, 0.0512], ["As", 0.8752, 0.6183, 0.0461], ["In", 0.0602, 0.2026, 0.9974], ["In", 0.2743, 0.9881, 0.0022], ["In", 0.9728, 0.7703, 0.0012], ["In", 0.2864, 0.4181, 0.9882], ["In", 0.5182, 0.2257, 0.0088], ["In", 0.7548, 0.9992, 0.0028], ["In", 0.4797, 0.7568, 0.0102], ["In", 0.7364, 0.5113, 0.9958], ["Ti", 0.8757, 0.9197, 0.5563], ["O", 0.1008, 0.5087, 0.6443], ["O", 0.0578, 0.9314, 0.6877], ["O", 0.4951, 0.859, 0.5545], ["O", 0.9094, 0.4598, 0.8886], ["O", 0.0251, 0.815, 0.8656], ["Hf", 0.175, 0.3445, 0.64], ["O", 0.6027, 0.8897, 0.9219], ["Hf", 0.3099, 0.0736, 0.6335], ["O", 0.8222, 0.7681, 0.5831], ["O", 0.1878, 0.6148, 0.4979], ["Ti", 0.9975, 0.0207, 0.644], ["Ti", 0.2478, 0.4241, 0.8781], ["O", 0.7071, 0.2888, 0.5566], ["O", 0.3223, 0.5421, 0.8903], ["O", 0.7761, 0.0353, 0.7717], ["O", 0.3452, 0.7692, 0.7386], ["Ti", 0.3057, 0.8574, 0.6946], ["O", 0.3954, 0.2953, 0.972], ["Ti", 0.5189, 0.3146, 0.7222], ["Ti", 0.6328, 0.6717, 0.7934], ["Hf", 0.1115, 0.0884, 0.8326], ["Hf", 0.8511, 0.3236, 0.9138], ["Hf", 0.9206, 0.7691, 0.8237], ["Ti", 0.385, 0.9585, 0.5467], ["Hf", 0.6528, 0.3571, 0.6136], ["O", 0.867, 0.6165, 0.6382], ["Ti", 0.2555, 0.26, 0.7845], ["O", 0.8329, 0.1795, 0.8837], ["O", 0.0068, 0.9999, 0.5438], ["O", 0.0091, 0.3336, 0.6586], ["O", 0.2337, 0.6365, 0.5825], ["Ti", 0.3496, 0.9938, 0.8195], ["O", 0.398, 0.2906, 0.7583], ["O", 0.6049, 0.6741, 0.9801], ["Hf", 0.7655, 0.5592, 0.8816], ["O", 0.9682, 0.215, 0.9424], ["O", 0.6998, 0.5019, 0.5905], ["O", 0.687, 0.5432, 0.8167], ["O", 0.9263, 0.4611, 0.5896], ["O", 0.0062, 0.1275, 0.6892], ["O", 0.3976, 0.5768, 0.6675], ["O", 0.4095, 0.9585, 0.7693], ["Ti", 0.9973, 0.8235, 0.7177], ["O", 0.3329, 0.393, 0.5005], ["Hf", 0.1537, 0.6607, 0.6325], ["O", 0.2141, 0.9525, 0.8289], ["Hf", 0.8773, 0.2344, 0.6708], ["O", 0.275, 0.0934, 0.5686], ["Hf", 0.8276, 0.5969, 0.5727], ["O", 0.6222, 0.9368, 0.6274], ["O", 0.2168, 0.3571, 0.9294], ["O", 0.1179, 0.0302, 0.6141], ["O", 0.4719, 0.4711, 0.744], ["O", 0.8039, 0.8949, 0.8321], ["O", 0.9541, 0.1489, 0.8036], ["O", 0.5542, 0.7154, 0.8405], ["O", 0.9652, 0.5128, 0.7095], ["O", 0.0626, 0.4448, 0.7807], ["O", 0.8616, 0.8623, 0.506], ["O", 0.545, 0.6787, 0.6063], ["O", 0.5123, 0.44, 0.5956], ["Hf", 0.7661, 0.8807, 0.7535], ["Ti", 0.089, 0.8609, 0.9147], ["Ti", 0.4517, 0.6173, 0.8728], ["O", 0.7874, 0.0347, 0.9387], ["O", 0.6149, 0.1003, 0.9826], ["O", 0.4254, 0.0727, 0.9241], ["Hf", 0.7231, 0.1778, 0.7466], ["O", 0.108, 0.2543, 0.5847], ["Hf", 0.3814, 0.6044, 0.7277], ["O", 0.2569, 0.7616, 0.6596], ["O", 0.0653, 0.7504, 0.9481], ["O", 0.4459, 0.929, 0.8593], ["Ti", 0.1454, 0.1084, 0.7131], ["O", 0.1257, 0.253, 0.8172], ["O", 0.8668, 0.2656, 0.7345], ["O", 0.1293, 0.1515, 0.5044], ["O", 0.6627, 0.0335, 0.8625], ["O", 0.3905, 0.319, 0.8866], ["Hf", 0.8221, 0.0747, 0.834], ["O", 0.4684, 0.0609, 0.5249], ["O", 0.8572, 0.8153, 0.6953], ["Ti", 0.9414, 0.4779, 0.6562], ["O", 0.1193, 0.4366, 0.533], ["Hf", 0.2653, 0.5139, 0.5419], ["O", 0.5714, 0.1691, 0.7187], ["O", 0.6871, 0.6332, 0.5323], ["O", 0.0286, 0.7552, 0.6212], ["O", 0.7276, 0.7385, 0.8832], ["O", 0.8964, 0.2135, 0.5415], ["O", 0.4424, 0.5657, 0.5326], ["O", 0.5907, 0.2376, 0.911], ["Ti", 0.0788, 0.5703, 0.7464], ["O", 0.6777, 0.1848, 0.6223], ["O", 0.8863, 0.3885, 0.8106], ["O", 0.2913, 0.3856, 0.8176], ["O", 0.214, 0.192, 0.6589], ["O", 0.3324, 0.8946, 0.4977], ["O", 0.7335, 0.2115, 0.8098], ["O", 0.4239, 0.5635, 0.8163], ["O", 0.6406, 0.9294, 0.7147], ["Ti", 0.3888, 0.8823, 0.9154], ["Ti", 0.4307, 0.424, 0.7977], ["Ti", 0.7882, 0.1592, 0.5771], ["O", 0.018, 0.9726, 0.9441], ["O", 0.9188, 0.6266, 0.5236], ["Ti", 0.9914, 0.5051, 0.8321], ["O", 0.9125, 0.4005, 0.5002], ["O", 0.9438, 0.861, 0.7692], ["O", 0.7743, 0.6043, 0.9412], ["Hf", 0.6382, 0.8687, 0.8564], ["O", 0.5337, 0.3592, 0.667], ["O", 0.5394, 0.6863, 0.7472], ["Ti", 0.129, 0.1158, 0.5617], ["O", 0.8999, 0.1403, 0.6189], ["O", 0.2085, 0.1328, 0.9734], ["Ti", 0.5347, 0.3573, 0.887], ["O", 0.0743, 0.701, 0.7093], ["O", 0.2294, 0.5614, 0.7396], ["O", 0.2422, 0.8916, 0.9155], ["O", 0.3964, 0.8823, 0.9756], ["O", 0.6505, 0.3412, 0.7514], ["Hf", 0.7173, 0.3742, 0.8111], ["O", 0.5482, 0.5179, 0.8954], ["O", 0.77, 0.0259, 0.5551], ["O", 0.7168, 0.3914, 0.8757], ["O", 0.8992, 0.9262, 0.6201], ["O", 0.1513, 0.2564, 0.7379], ["O", 0.261, 0.0051, 0.6907], ["O", 0.3582, 0.9259, 0.6078], ["O", 0.3084, 0.3777, 0.6755], ["O", 0.4597, 0.1112, 0.6469], ["Ti", 0.8877, 0.7711, 0.6351], ["O", 0.7654, 0.115, 0.6901], ["Hf", 0.7049, 0.7616, 0.9461], ["O", 0.7717, 0.7235, 0.7798], ["Hf", 0.6134, 0.0677, 0.6626], ["Hf", 0.5034, 0.8375, 0.6147], ["O", 0.8865, 0.6209, 0.8472], ["O", 0.2862, 0.4202, 0.5991], ["O", 0.5445, 0.3589, 0.8277], ["Hf", 0.3036, 0.1931, 0.9247], ["O", 0.6209, 0.856, 0.7901], ["O", 0.3109, 0.1406, 0.8102], ["Ti", 0.4032, 0.444, 0.6412], ["Ti", 0.924, 0.0767, 0.9211], ["Hf", 0.5964, 0.0743, 0.9208], ["O", 0.0245, 0.6423, 0.7934], ["O", 0.7845, 0.3715, 0.964], ["O", 0.4212, 0.7384, 0.9059], ["Hf", 0.5085, 0.8547, 0.7421], ["O", 0.4515, 0.865, 0.6801], ["O", 0.8195, 0.8328, 0.9805], ["O", 0.7966, 0.3721, 0.6519], ["O", 0.198, 0.1391, 0.8835], ["O", 0.9743, 0.0334, 0.867], ["Ti", 0.568, 0.5782, 0.5677], ["Hf", 0.997, 0.2883, 0.7754], ["O", 0.1309, 0.0607, 0.7641], ["O", 0.1139, 0.4812, 0.8609], ["Hf", 0.9901, 0.3523, 0.5523]]}, "definitions": "The barrier for holes is the channel's valence edge less the insulator's, and that for electrons is the insulator's conduction edge less the channel's. By our own rule, the glass's valence edge passes over one filled level for every 20 anions, which in oxides usually puts it 0.2 to 0.7 eV under the highest, and with nitrogen can put it further. Its conduction edge passes over up to as many empty levels that are spread over fewer than ten atoms.", "run_times": ["r²SCAN and HSE06 on the channel's crystal in our DFT code (8 atoms): 52 s on 16 vCPUs (AMD EPYC).", "melt, quench and vibrations of the glass with PET-MAD, 6 runs (102 atoms): 2,140 to 2,190 s each on 4 vCPUs (AMD EPYC).", "r²SCAN relaxation of the glass in our DFT code, 6 runs (102 atoms): 198 to 529 s each on 16 vCPUs (AMD EPYC, Intel Xeon).", "levels of the glass in our DFT code, once with HSE06 and twice with dielectric-dependent PBE0, 6 runs (102 atoms): 435 to 1,007 s each on 16 vCPUs (AMD EPYC, Intel Xeon).", "melt and quench of the insulator on the channel with PET-MAD, 10 runs (250 atoms): 838 to 1,617 s each on 16 vCPUs (AMD EPYC, Intel Xeon).", "r²SCAN relaxation of the stack in our DFT code, 10 runs (250 atoms): 435 to 1,362 s each on 16 vCPUs (AMD EPYC, Intel Xeon)."]}